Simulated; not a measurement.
{"formula": "La2Zr2O5S2", "space_group": "I4/mmm", "property": "band gap", "method": {"name": "HSE06, without phonons or spin–orbit coupling, but for the values that name the coupling", "program": "dft", "known_error": "In our tests on 150 semiconductors to which it gave 1 to 4 eV, HSE06 missed the measured gap by 0.3 eV on average, and was up to about 1 eV too narrow in ionic ones."}, "notes": ["Coordinates of k are in the reciprocal axes of the conventional cell."], "values": {"band_gap_eV": 3.27, "gap_type": "direct", "valence_top_at": "zone-boundary point k = (0, 0, 1)", "conduction_bottom_at": "zone-boundary point k = (0, 0, 1)", "least_direct_gap_eV": 3.27, "band_gap_with_spin_orbit_eV": 3.22}, "structure": {"cell": {"a": 4.043, "c": 24.228}, "sites": [["La", "4e", 0, 0, 0.3293], ["Zr", "4e", 0, 0, 0.0806], ["O", "2a", 0, 0, 0], ["O", "8g", 0, 0.5, 0.1031], ["S", "4e", 0, 0, 0.2044]], "relaxed_in": "r²SCAN", "starting_structure": "a calculated one from the Alexandria database"}, "ground_state": {"method": "r²SCAN", "program": "dft", "energy_above_hull_meV_per_atom": 0, "band_gap_eV": 2.65, "magnetic_order": "none"}, "notes_on_the_results": {"notes": ["The valence bands are as high at Γ, to within 0.01 eV.", "The gap with spin–orbit coupling is HSE06's, less the 0.05 eV that the coupling takes from the gap in r²SCAN on this structure."]}, "run_times": {"this_property": ["HSE06 single point with band energies (11 atoms, 49 k-points, bands at 3 k-points): 16 s on 16 vCPUs (AMD EPYC).", "r²SCAN+SOC single point with band energies (11 atoms, 49 k-points, with a search for the band edges over many further k-points): 15 s on 16 vCPUs (AMD EPYC).", "Together these used 8.3 vCPU-minutes.", "Of these, the runs added for a study of the band edges with spin–orbit coupling (methods run: r²SCAN+SOC) used 4.0 vCPU-minutes.", "A calculation may also rest on runs that weren't added for it."]}}